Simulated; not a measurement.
{"material": "amorphous Al₀.₆Hf₀.₄O₁.₇ on GaN", "family": "amorphous insulators on GaN and silicon carbide", "design": {"channel": "GaN", "host": "Al", "guest": "Hf", "share": 0.4, "nitrogen": 0}, "what": "one cell of amorphous Al₀.₆Hf₀.₄O₁.₇", "formula": "Al24Hf16O68", "method": "Quenched from the melt with the learned potential PET-MAD, which also gave the vibrations, and relaxed with its cell in r²SCAN (our DFT code). The gap with vibrations is from one snapshot, so its difference from the gap at rest is noisy. A gap is at Γ. It passes over one filled level for every 20 anions, and up to as many empty ones that are spread over fewer than ten atoms. The optical permittivity is from r²SCAN in VASP.", "check_against_measurements": {"summary": "Barriers for holes were compared with 18 photoemission values from three groups, mostly of simple oxides on GaN. A change of insulator within one group's values was 0.63 eV off, against 1.03 eV for predicting no change, but among the metal oxides alone it was hardly better than predicting no change. Barriers for electrons failed the same check (1.6 eV off, no better than no change), and oxynitrides, the interface's own dipole and the other properties are unchecked.", "properties": {"barrier for holes": {"bar": "missed, with an error in a change of 0.63 eV, where 0.5 was allowed and predicting no change gives 1.03", "least_change_taken_as_resolved": "0.65 eV"}}, "failed": {"barrier for electrons": "an error in a change of 1.63 eV, against a bar of 0.50 and 1.60 for predicting no change"}}, "known_limit": "Against 12 measured cases on GaN and SiC, ten of this method's conduction edges were within about 0.8 eV, as often high as low. MgO's was about 3 eV too low, and that of an oxide of Al and Ti 1.5 eV too high. So a change in the barrier for electrons between insulators was no better than predicting none.", "caveats": ["By our own rule, a cell is partly crystallised if its cations' strongest Bragg peak is over half a perfect crystal's. Glassy ones have 0.15 to 0.4 of it, and some lie between.", "The hybrid's gaps of these glasses can miss those of real films by about 2 eV either way. Silica's is 9.9 eV against a measured 8.9 (Afanas'ev and Stesmans, 2000), and MgO's barriers on GaN are 2.3 eV for holes and 0.1 for electrons, against a measured 1.2 and 2.8 (Supardan and colleagues, 2019)."], "quench_ps": 13.8, "partly_crystallised": false, "density_g_cm3": 5.532, "optical_permittivity_zz": 3.193, "gap_ev": {"r2scan": 4.42, "hse06": 5.5, "dielectric_dependent_pbe0": 6.861, "dielectric_dependent_pbe0_with_vibrations": 6.713}, "cations": {"Al": {"anions_around": 4.333, "median_bond_angstrom": 1.79}, "Hf": {"anions_around": 6.125, "median_bond_angstrom": 2.109}}, "largest_force_left_ev_angstrom": 0.037, "structure_from_learned_potential": {"lattice_angstrom": [[11.085, 0.0, 0.0], [0.0, 11.085, 0.0], [0.0, 0.0, 11.085]], "sites_fractional": [["Hf", 0.856, 0.1259, 0.8857], ["Al", 0.2473, 0.87, 0.192], ["Hf", 0.1628, 0.1201, 0.7091], ["O", 0.0717, 0.1366, 0.3482], ["Al", 0.4613, 0.0899, 0.3466], ["O", 0.4184, 0.7203, 0.7529], ["Al", 0.9439, 0.6495, 0.244], ["Hf", 0.3029, 0.8454, 0.694], ["O", 0.5889, 0.1832, 0.3361], ["O", 0.6235, 0.4872, 0.6843], ["O", 0.9447, 0.34, 0.153], ["Hf", 0.6618, 0.8951, 0.8131], ["O", 0.5593, 0.7457, 0.0948], ["O", 0.4086, 0.3854, 0.7321], ["O", 0.801, 0.5935, 0.5527], ["O", 0.1893, 0.0622, 0.5348], ["Hf", 0.1605, 0.6561, 0.0535], ["O", 0.6743, 0.7494, 0.6976], ["Al", 0.5322, 0.2654, 0.0119], ["Hf", 0.7809, 0.3927, 0.2125], ["Al", 0.1153, 0.6018, 0.6204], ["Al", 0.8741, 0.2406, 0.6486], ["O", 0.0472, 0.5242, 0.9666], ["O", 0.7858, 0.0118, 0.7569], ["Hf", 0.0811, 0.3482, 0.0022], ["O", 0.8059, 0.2211, 0.301], ["O", 0.2069, 0.0933, 0.8882], ["Al", 0.295, 0.7832, 0.4052], ["Al", 0.9049, 0.497, 0.4749], ["O", 0.3971, 0.1709, 0.49], ["O", 0.9121, 0.7563, 0.3511], ["O", 0.1788, 0.8869, 0.3457], ["O", 0.8244, 0.6365, 0.8571], ["O", 0.3854, 0.8442, 0.2847], ["O", 0.1993, 0.275, 0.627], ["Hf", 0.5863, 0.3189, 0.7581], ["O", 0.6331, 0.7934, 0.3358], ["Al", 0.8655, 0.8833, 0.0746], ["O", 0.3218, 0.1427, 0.2858], ["Al", 0.0431, 0.2574, 0.2505], ["Hf", 0.7146, 0.6647, 0.0095], ["O", 0.9851, 0.1476, 0.7131], ["O", 0.2369, 0.3502, 0.9222], ["O", 0.9839, 0.6079, 0.7071], ["O", 0.669, 0.4207, 0.4143], ["Hf", 0.3927, 0.0524, 0.9044], ["Al", 0.4814, 0.0793, 0.5942], ["O", 0.873, 0.7219, 0.1123], ["O", 0.5159, 0.9915, 0.4568], ["O", 0.7457, 0.0985, 0.0188], ["O", 0.5477, 0.6465, 0.5439], ["Al", 0.829, 0.6768, 0.6916], ["O", 0.7324, 0.513, 0.097], ["O", 0.9577, 0.9832, 0.9779], ["O", 0.644, 0.2788, 0.1237], ["O", 0.5834, 0.2146, 0.6101], ["O", 0.0802, 0.7446, 0.9047], ["O", 0.8911, 0.8243, 0.6805], ["O", 0.7706, 0.2649, 0.7727], ["O", 0.0898, 0.5943, 0.2051], ["O", 0.1061, 0.832, 0.1112], ["Al", 0.0369, 0.8537, 0.6381], ["O", 0.9847, 0.9505, 0.5232], ["O", 0.4028, 0.1805, 0.0483], ["Al", 0.1868, 0.5013, 0.3851], ["Al", 0.2918, 0.4063, 0.6289], ["Al", 0.9827, 0.6242, 0.8643], ["O", 0.8761, 0.5146, 0.3163], ["O", 0.1425, 0.2241, 0.1267], ["O", 0.2261, 0.5288, 0.6953], ["O", 0.5083, 0.3969, 0.9303], ["O", 0.3193, 0.5834, 0.9483], ["O", 0.5154, 0.9176, 0.9181], ["Al", 0.3567, 0.4411, 0.8803], ["Hf", 0.6964, 0.1076, 0.1928], ["Al", 0.6541, 0.5309, 0.5281], ["Hf", 0.2363, 0.228, 0.4411], ["O", 0.8063, 0.9487, 0.2143], ["O", 0.563, 0.9521, 0.6669], ["O", 0.3111, 0.7487, 0.098], ["O", 0.5363, 0.1729, 0.8694], ["O", 0.3792, 0.8255, 0.5337], ["O", 0.1351, 0.3585, 0.3298], ["O", 0.2963, 0.4083, 0.4707], ["O", 0.3026, 0.8692, 0.8844], ["O", 0.2618, 0.636, 0.3846], ["Al", 0.5316, 0.8405, 0.2219], ["Al", 0.2772, 0.1447, 0.1365], ["Al", 0.8388, 0.9771, 0.5978], ["Hf", 0.7016, 0.2455, 0.457], ["O", 0.8093, 0.1299, 0.5507], ["O", 0.3587, 0.0411, 0.713], ["O", 0.0603, 0.5336, 0.4874], ["O", 0.9707, 0.2557, 0.9147], ["O", 0.2639, 0.9937, 0.087], ["O", 0.1249, 0.9323, 0.745], ["Al", 0.095, 0.9991, 0.4215], ["Al", 0.5545, 0.6357, 0.7188], ["O", 0.5455, 0.003, 0.209], ["O", 0.5789, 0.6468, 0.8844], ["Al", 0.7879, 0.8464, 0.3448], ["Hf", 0.1301, 0.9255, 0.9491], ["Hf", 0.4275, 0.7365, 0.9542], ["Hf", 0.5781, 0.8317, 0.5193], ["O", 0.869, 0.3533, 0.5383], ["O", 0.1576, 0.7569, 0.6041], ["O", 0.7527, 0.8478, 0.9652], ["O", 0.7494, 0.9, 0.4919]]}, "structure_after_r2scan": {"lattice_angstrom": [[11.429, 0.416, 0.301], [0.416, 10.961, 0.155], [0.301, 0.155, 11.027]], "sites_fractional": [["Hf", 0.8548, 0.131, 0.8738], ["Al", 0.2538, 0.8561, 0.1935], ["Hf", 0.1573, 0.1222, 0.7073], ["O", 0.0746, 0.1466, 0.3498], ["Al", 0.4572, 0.0936, 0.3455], ["O", 0.431, 0.7143, 0.7614], ["Al", 0.9541, 0.6643, 0.2468], ["Hf", 0.3037, 0.8347, 0.6984], ["O", 0.5802, 0.1808, 0.3427], ["O", 0.6274, 0.4803, 0.6946], ["O", 0.9535, 0.3541, 0.1642], ["Hf", 0.6541, 0.9185, 0.8191], ["O", 0.5604, 0.7459, 0.1014], ["O", 0.4112, 0.3648, 0.7036], ["O", 0.8165, 0.5894, 0.5752], ["O", 0.1873, 0.0645, 0.5332], ["Hf", 0.1696, 0.6488, 0.0547], ["O", 0.6841, 0.7565, 0.7216], ["Al", 0.4966, 0.2532, 0.9916], ["Hf", 0.8021, 0.4154, 0.2456], ["Al", 0.1277, 0.5991, 0.6303], ["Al", 0.8769, 0.2405, 0.6328], ["O", 0.0518, 0.5224, 0.9858], ["O", 0.7851, 0.0139, 0.749], ["Hf", 0.0773, 0.3381, 0.9898], ["O", 0.7801, 0.2334, 0.2798], ["O", 0.1895, 0.0898, 0.8891], ["Al", 0.3071, 0.7833, 0.4085], ["Al", 0.9301, 0.5048, 0.4881], ["O", 0.3881, 0.1788, 0.4908], ["O", 0.9163, 0.7768, 0.3474], ["O", 0.1868, 0.8892, 0.3477], ["O", 0.8341, 0.6336, 0.8702], ["O", 0.3908, 0.8408, 0.281], ["O", 0.1938, 0.28, 0.6246], ["Hf", 0.5777, 0.3081, 0.7509], ["O", 0.64, 0.8023, 0.3374], ["Al", 0.8483, 0.887, 0.0655], ["O", 0.3204, 0.1446, 0.2851], ["Al", 0.0562, 0.2714, 0.251], ["Hf", 0.7134, 0.6631, 0.018], ["O", 0.9825, 0.1481, 0.7099], ["O", 0.2217, 0.3487, 0.8912], ["O", 0.9992, 0.6044, 0.7231], ["O", 0.6902, 0.4217, 0.4286], ["Hf", 0.3734, 0.0404, 0.9019], ["Al", 0.4699, 0.0813, 0.5936], ["O", 0.8756, 0.7236, 0.1123], ["O", 0.5008, 0.9875, 0.4581], ["O", 0.7382, 0.0986, 0.0017], ["O", 0.577, 0.6547, 0.5575], ["Al", 0.8401, 0.6793, 0.7069], ["O", 0.7312, 0.5138, 0.1215], ["O", 0.9488, 0.9756, 0.9713], ["O", 0.5869, 0.2634, 0.1064], ["O", 0.5783, 0.2026, 0.6016], ["O", 0.0813, 0.7416, 0.9121], ["O", 0.8996, 0.8214, 0.6756], ["O", 0.7648, 0.2622, 0.7553], ["O", 0.1023, 0.5965, 0.2218], ["O", 0.1184, 0.8269, 0.1145], ["Al", 0.043, 0.8558, 0.6449], ["O", 0.9918, 0.9547, 0.5266], ["O", 0.3736, 0.1754, 0.0288], ["Al", 0.1861, 0.518, 0.3692], ["Al", 0.2975, 0.3948, 0.6101], ["Al", 0.988, 0.6254, 0.8808], ["O", 0.8913, 0.5346, 0.3327], ["O", 0.1446, 0.2243, 0.122], ["O", 0.2432, 0.5195, 0.6992], ["O", 0.4794, 0.3859, 0.9032], ["O", 0.3122, 0.5796, 0.9389], ["O", 0.5004, 0.905, 0.9218], ["Al", 0.3323, 0.4458, 0.8423], ["Hf", 0.676, 0.1248, 0.1773], ["Al", 0.6792, 0.5295, 0.5458], ["Hf", 0.229, 0.2335, 0.4376], ["O", 0.7915, 0.9564, 0.2041], ["O", 0.5595, 0.9562, 0.6682], ["O", 0.3169, 0.7252, 0.1076], ["O", 0.5267, 0.1505, 0.8577], ["O", 0.3846, 0.8148, 0.5376], ["O", 0.1383, 0.3689, 0.3257], ["O", 0.2906, 0.4098, 0.4549], ["O", 0.2956, 0.8589, 0.889], ["O", 0.2696, 0.6413, 0.3822], ["Al", 0.5362, 0.8468, 0.225], ["Al", 0.273, 0.1336, 0.1405], ["Al", 0.8412, 0.9743, 0.5917], ["Hf", 0.6895, 0.2368, 0.4513], ["O", 0.8158, 0.1348, 0.5367], ["O", 0.3474, 0.0336, 0.7107], ["O", 0.0744, 0.5477, 0.4948], ["O", 0.9553, 0.2584, 0.9202], ["O", 0.2666, 0.9849, 0.0881], ["O", 0.1245, 0.9313, 0.7476], ["Al", 0.1, 0.0049, 0.4236], ["Al", 0.5737, 0.638, 0.7344], ["O", 0.5389, 0.0106, 0.2086], ["O", 0.5863, 0.6295, 0.9007], ["Al", 0.7852, 0.8597, 0.3389], ["Hf", 0.1227, 0.9227, 0.9526], ["Hf", 0.4313, 0.7254, 0.9616], ["Hf", 0.5857, 0.8372, 0.5239], ["O", 0.9081, 0.3557, 0.5317], ["O", 0.1668, 0.7528, 0.6147], ["O", 0.7412, 0.8473, 0.9654], ["O", 0.748, 0.9108, 0.4906]]}, "run_times": ["r²SCAN and HSE06 on the channel's crystal in our DFT code (4 atoms): 11 s on 16 vCPUs (Intel Xeon).", "melt, quench and vibrations of the glass with PET-MAD, 6 runs (108 atoms): 1,012 to 2,528 s each on 4 vCPUs (AMD EPYC, Intel Xeon).", "r²SCAN relaxation of the glass in our DFT code, 6 runs (108 atoms): 90 to 277 s each on 16 vCPUs (AMD EPYC, Intel Xeon).", "levels of the glass in our DFT code, once with HSE06 and twice with dielectric-dependent PBE0, 6 runs (108 atoms): 257 to 540 s each on 16 vCPUs (AMD EPYC, Intel Xeon).", "melt and quench of the insulator on the channel with PET-MAD, 10 runs (293 atoms): 744 to 1,775 s each on 16 vCPUs (AMD EPYC, Intel Xeon).", "r²SCAN relaxation of the stack in our DFT code, 10 runs (383 atoms): 344 to 1,208 s each on 16 vCPUs (AMD EPYC, Intel Xeon)."]}